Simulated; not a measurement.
{"formula": "Sc2Ru12P7", "space_group": "P-6", "property": "phonon-limited electrical resistivity", "method": {"name": "Harmonic phonons and their coupling to the electrons by linear response in r²SCAN, without spin–orbit coupling, and then the Boltzmann equation, whose result our own script scales to the converged plasma energy", "program": "dft", "known_error": "In our tests it gave 0.35 to 1.6 times the measured resistivities of 37 compounds, and typically 0.85 times."}, "notes": ["The mesh of phonons stands for a supercell 12 Å wide. The electrons' smearing of 0.4 eV, with which the phonons were calculated, can hide a weak charge-density wave. For the sums over the Fermi surface, the phonons and their coupling were interpolated onto a much denser mesh.", "The resistivity that is given without an axis is the inverse of the conductivity's mean over directions, the mean free path is a mean too, and the plasma energy a root mean square.", "In our tests on 20 superconductors, λ in r²SCAN was typically 1.5 times the value inferred from experiment."], "caution": "Some of these results are doubtful; see the notes after them.", "values": {"resistivity_300K_microohm_cm": 100, "resistivity_by_axis_300K_microohm_cm": {"a": 230, "c": 47}, "resistivity_rise_300K_percent_per_K": 0.39, "resistivity_77K_microohm_cm": 12, "resistivity_of_8nm_wire_along_best_of_three_axes_300K_microohm_cm": 58, "current_weighted_mean_free_path_300K_nm": 3.1, "drude_lifetime_300K_fs": 12, "electronic_thermal_conductivity_by_wiedemann_franz_300K_W_per_m_K": 7.3, "plasma_energy_eV": 2.0, "plasma_energy_by_axis_eV": {"a": 1.4, "c": 2.9}, "root_mean_square_fermi_speed_1e6_m_per_s": 0.21, "states_of_both_spins_at_fermi_level_per_eV_per_atom": 0.52, "electron_phonon_coupling_lambda": 0.46, "transport_electron_phonon_coupling": 0.45, "phonon_energy_below_which_half_of_the_transport_coupling_lies_meV": 21, "phonon_energy_below_which_half_of_the_resistivity_at_77K_lies_meV": 18}, "structure": {"cell": {"a": 9.29, "c": 3.889}, "sites": [["Sc", "1a", 0, 0, 0], ["Sc", "1d", "1/3", "2/3", 0.5], ["Ru", "3j", 0.0933, 0.4016, 0], ["Ru", "3j", 0.3927, 0.2241, 0], ["Ru", "3k", 0.0594, 0.7791, 0.5], ["Ru", "3k", 0.5445, 0.1254, 0.5], ["P", "1e", "2/3", "1/3", 0], ["P", "3j", 0.0941, 0.643, 0], ["P", "3k", 0.2642, 0.0511, 0.5]], "relaxed_in": "r²SCAN", "starting_structure": "a calculated one from the Materials Project"}, "ground_state": {"method": "r²SCAN", "program": "dft", "energy_above_hull_meV_per_atom": 0, "magnetic_order": "none"}, "notes_on_the_results": {"notes": ["The density of states is averaged over much less than 0.1 eV, and a mean over that range differs from it.", "In μΩ cm, the resistivity is 1207 times the transport coupling, λ_tr, over the square of the plasma energy in eV, times 0.91 for how fully 300 K excites the phonons, and times 0.85 for the rest: the current favours the states that scatter least, and the bands change within kT of the Fermi level. The rise with temperature and the value at 77 K are by Ziman's formula, which at 77 K lay 10 to 80% above the full Boltzmann equation in our tests.", "The wire is a square one along c, the best of three directions at right angles, whose walls scatter every electron diffusely. Wires in other directions may differ: in our two tests on cubic metals, they gave up to 7% more in NiAl, and about twice as much in ReO₃.", "The mean free path isn't scaled to the converged plasma energy, and its convergence with the mesh for the Fermi surface wasn't checked. With an eighth of the points on the mesh for the Fermi surface, the resistivity comes out within 1%, and the wire's differs by under 1%. The density of states on the mesh for the Fermi surface is 6% above the converged one, so λ is probably about as much too high. The figure that is given for the states at the Fermi level is the converged one, and not the mesh's. The phonons' own mesh wasn't refined. At q = (0, 0, 0.5) and q = (0.5, 0, 0.5) in the reciprocal axes of the cell that is given, where a distortion would double the primitive cell, the phonons are merely interpolated, so an instability there could be missed."]}, "run_times": {"this_property": ["r²SCAN single point (21 atoms, 54 k-points): 16 s on 4 vCPUs (Intel Xeon).", "r²SCAN single point (21 atoms, 351 k-points): 33 s on 16 vCPUs (Intel Xeon).", "r²SCAN relaxation (21 atoms, 160 k-points, 3 steps): 18 s on 16 vCPUs (Intel Xeon).", "r²SCAN DFPT electron–phonon coupling with its ground state, Boltzmann resistivity and Eliashberg equations (21 atoms, 324 k-points, 12-point q-mesh, 6,144-point fine k- and q-mesh): 87 min on 60 vCPUs (Intel Xeon).", "Together these used 87 vCPU-hours."]}}